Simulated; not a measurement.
{"formula": "YMnFeB2", "space_group": "I-4m2", "property": "magnetic moments under pressure", "method": {"name": "r²SCAN, from cells of slightly less and more volume with the shape and atoms relaxed, at 0 K", "program": "dft", "known_error": "In our tests of r²SCAN on three strongly magnetic metals, the net moment's fall with pressure was within 12% of the measured one in two of them, but three times too small in YFe₂, and in 29 crystals whose d ln m/d ln V was 1 or more, another meta-GGA found no magnetic order in half, and typically differed by a factor of two in the rest."}, "notes": ["The remaining notes are on the crystal's structure and ground state.", "r²SCAN puts the magnetic metals Cr, Fe and Co too low in energy beside many of their compounds, so one that has been made can seem unstable, most of all where that element is among its competing phases.", "r²SCAN can give a metal moments that are too large, or that the real one lacks, and can choose the wrong order."], "caution": "The crystal's structure or ground state is in some doubt; see the notes after the results.", "structure": {"cell": {"a": 3.517, "c": 9.968}, "sites": [["Y", "2a", 0, 0, 0], ["Mn", "2c", 0, 0.5, 0.25], ["Fe", "2d", 0, 0.5, 0.75], ["B", "4e", 0, 0, 0.3631]], "relaxed_in": "r²SCAN", "starting_structure": "a calculated one from the Alexandria database"}, "values": {"log_moment_slope_with_log_volume": 0.78, "hydrostatic_bulk_modulus_GPa": 122}, "ground_state": {"method": "r²SCAN", "program": "dft", "energy_above_hull_meV_per_atom": 58, "magnetic_order": "antiferromagnetic", "kind_of_order_is_decided_in_this_method": false}, "notes_on_the_results": {"notes": ["With 2% less and more volume (steps of 0.02 in ln V), and the shape and atoms relaxed, in the same magnetic order, the pressure changes by +2.53 and −2.37 GPa, which is a bulk modulus of 122 GPa. Each 1% of volume changes a by 0.25% and c by 0.51%.", "The integral of the spin density's size, which is 0.94 μB per atom, changes by −1.58% when squeezed and by +1.54% when stretched, so d ln m/d ln V is 0.78.", "The remaining notes are on the crystal's structure and ground state.", "The magnetic order is undecided, since the lowest states are too close to rank with confidence."]}, "run_times": {"this_property": ["r²SCAN relaxation in a fixed cell, 5 runs (10 atoms, 726 k-points, spin-polarised): from 21 s (2 steps) to 28 s (3 steps) on 16 vCPUs (AMD EPYC), summing to 2.0 min."]}}